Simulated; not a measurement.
{"formula": "BaTiO3", "space_group": "P4mm", "property": "a dopant's or impurity's charge states, levels and formation energy", "of": {"defect": "Cl on O's site", "site": ["O", "1b", 0.5, 0.5, 0.0394]}, "series": ["Guests on O's site in BaTiO3 (P4mm)", "Cl on O's site in different crystals"], "results": {"r²SCAN": {"method": {"name": "r²SCAN supercell at one k-point, searched from several starting structures in PBEsol, corrected for its size, and set against HSE06's band edges, with the energies of the states that are stable or nearly so from a larger supercell of 130 atoms", "program": "VASP 6.6.1 for the supercells and the alignment of the band edges, and our DFT code for the host's permittivities, gap in HSE06 and competing phases, with our own scripts for the search, the relaxations and the size correction", "known_error": "As it's run here, 16 levels of single donors were 0.12 eV from measured ones on average, or 39% of their mean depth. It gave no value for 4 more, which may be the harder ones. The tests of the method as it's run here weren't blind: the calculation, and our rules for which values count, were refined after results on those cases had been seen, though nothing was fitted to them. With earlier builds and no larger supercell, a blind test missed our pass mark on 20 donors, whose depths were 0.15 eV from measured ones on average (75% of the mean depth). Formation energies were checked only for 8 interstitial 3d metals in Si, and were 0.43 eV (16%) from measured ones on average, and mostly too low.", "formation_energies": "They are VASP's, all lowered by 0.23 eV, which is our DFT code's difference from it on single points at a charge of +1, each with its own elements. That is because VASP's PAW files here are lighter."}, "values": {"host_band_gap_in_HSE06_eV": 3.31, "stable_charges": [1, 0], "further_charges_may_be_stable": true, "transition_levels": [{"charges": "+1/0", "rests_on": "a hydrogen-like model with r²SCAN's band mass", "above_valence_band_eV": 3.31, "below_conduction_band_eV": 0.0, "kind": "shallow donor"}], "formation_energy_with_fermi_level_at_valence_band_top_eV": {"+1": -1.02, "0": 2.29}, "formation_energy_with_fermi_level_in_mid_gap_eV": 0.63, "growth_for_these_energies": {"favours_the_defect": "most", "chemical_potentials_from_elements_at_0_K_eV": {"Cl": -3.58, "O": -4.87}, "in_equilibrium_with": ["solid TiO from the Materials Project", "solid BaCl₂ from the Materials Project"]}}, "bader_charges": {"method": "Bader's partition of r²SCAN's density in our DFT code, on VASP's structures and spins, in units of e. They are usually much smaller than formal charges.", "by_the_cell's_charge": {"+1": {"guest": -0.73, "atom_that_it_replaces": -1.27, "nearest_neighbours": [{"element": "Ba", "count": 4, "mean_charge": 1.58, "in_the_perfect_crystal": 1.57}, {"element": "Ti", "count": 2, "mean_charge": 2.27, "in_the_perfect_crystal": 2.3}]}}}, "second_code": {"method": "Our DFT code repeated the stable states in r²SCAN as single points on VASP's structures and spins, with its own PAW files and its own energies of the elements. It then searched each for a lower electronic state, with the spin free and the atoms held. The structures, the band edges, any change in a larger supercell and any hydrogen-like estimate are taken from the first calculation, so those aren't checked.", "formation_energy_from_the_elements_in_mid_gap": {"dft_eV": 1.92, "difference_as_percent": -10.5}, "search_by_charge": {"+1": "It found no state more than 0.05 eV lower."}}}, "HSE06": {"method": {"name": "HSE06 supercell at one k-point, with the atoms relaxed from where r²SCAN left them after a search in PBEsol, and corrected for its size, with r²SCAN's changes of energy in a larger supercell of 130 atoms", "program": "Our DFT code, after the semilocal runs in VASP 6.6.1, with our own scripts for the search, the relaxations and the size correction", "known_error": "As it's run here, 19 levels of single donors were 0.10 eV from measured ones on average, or 32% of their mean depth. It gave no value for 1 more, which may be the harder ones. The tests of the method as it's run here weren't blind: the calculation, and our rules for which values count, were refined after results on those cases had been seen, though nothing was fitted to them. With an earlier build of VASP, no larger supercell and the atoms held, a blind test missed our pass mark on 20 donors, whose depths were 0.13 eV from measured ones on average (59% of the mean depth)."}, "values": {"host_band_gap_eV": 3.35, "stable_charges": [1, 0], "further_charges_may_be_stable": true, "transition_levels": [{"charges": "+1/0", "above_valence_band_eV": 3.19, "below_conduction_band_eV": 0.15}], "capture_of_a_carrier": {"charge_before": 0, "captures": "hole", "zero_phonon_line_eV": 3.19, "relaxation_energy_eV": 0.77, "mean_phonon_energy_meV": 79, "huang_rhys_factor": 9.8, "classical_barrier_to_nonradiative_capture_eV": 1.92, "emission_peak_if_radiative_eV": 2.43, "emission_width_at_300_K_eV": 0.61}}}, "DD-RSH-CAM": {"method": {"name": "DD-RSH-CAM supercell at one k-point, with the atoms relaxed from where r²SCAN left them after a search in PBEsol, and corrected for its size, with r²SCAN's changes of energy in a larger supercell of 130 atoms", "program": "Our DFT code, after the semilocal runs in VASP 6.6.1, with our own scripts for the search, the relaxations and the size correction", "known_error": "As it's run here, 20 levels of single donors were 0.15 eV from measured ones on average, or 50% of their mean depth, and mostly too deep. The tests of the method as it's run here weren't blind: the calculation, and our rules for which values count, were refined after results on those cases had been seen, though nothing was fitted to them. With an earlier build of VASP, no larger supercell and the atoms held, a blind test missed our pass mark on 17 donors, whose depths were 0.19 eV from measured ones on average (79% of the mean depth)."}, "values": {"host_band_gap_eV": 4.31, "stable_charges": [1, 0], "further_charges_may_be_stable": true, "transition_levels": [{"charges": "+1/0", "above_valence_band_eV": 3.49, "below_conduction_band_eV": 0.82}], "capture_of_a_carrier": {"charge_before": 0, "captures": "hole", "zero_phonon_line_eV": 3.49, "relaxation_energy_eV": 0.88, "mean_phonon_energy_meV": 81, "huang_rhys_factor": 10.9, "classical_barrier_to_nonradiative_capture_eV": 1.93, "emission_peak_if_radiative_eV": 2.61, "emission_width_at_300_K_eV": 0.66}}}}, "formation_energy_from_the_elements_in_mid_gap": {"about": "The guest comes from its element at 0 K, and any atom that it replaces returns to its own, so no compound limits their chemical potentials. The Fermi level is in the middle of HSE06's gap, and each method has its own lowest charge there. The elements have r²SCAN's structures and magnetic orders in each method, but for weak moments and moves worth under 0.05 eV, and any change that r²SCAN found in a larger supercell is added in each. Unless it's noted otherwise, the r²SCAN and rev-vdW-DF2 values are VASP's, shifted by our DFT code's difference from it on single points in r²SCAN. The HSE06 value comes from the same code and supercells as its levels, with no dispersion forces. The rev-vdW-DF2 value comes from single points in VASP on r²SCAN's structures and spins, at each charge within 0.5 eV of the lowest in r²SCAN. HSE06's and rev-vdW-DF2's formation energies haven't been checked against measurements. The shift of VASP's values is 0.23 eV downwards.", "r²SCAN": {"program": "VASP, shifted towards our DFT code", "charge": 1, "energy_eV": 1.92}, "HSE06": {"program": "our DFT code", "charge": 1, "energy_eV": 1.79, "by_charge_with_fermi_level_at_valence_band_top_eV": {"+1": 0.11, "0": 3.31}}, "rev-vdW-DF2": {"program": "VASP, shifted towards our DFT code", "charge": 1, "energy_eV": 1.92}, "agreement": {"on_the_sign": "they agree", "spread_eV": 0.13, "spread_as_percent_of_the_mean_size": 7}}, "explaining_quantities": {"about": "These are for the first supercell, and the charges that came out stable, except those whose energy is only an estimate. Each functional relaxes from the last one's structure, and stops once it's predicted to gain under 8 meV more (16 in r²SCAN, after its first step), so distances may be a few hundredths of an Å off its own minimum, or still the last one's. One k-point can split bonds that should be equal, by as much as 6% for a soft centre in a narrow gap, and so a splitting of that size doesn't show a real distortion. A guest's move off its site may be false too. Orbitals are Kohn–Sham ones at the supercell's one k-point, which misses the band edges, and count from that functional's own valence-band top with no correction for the cell's charge, so they aren't transition levels. The nearest atoms needn't all be bonded.", "host_band_edges_on_r²SCAN's_structure_with_the_mean_potentials_aligned": {"r²SCAN": {"valence_band_top_eV": 0.0, "conduction_band_bottom_eV": 2.18}, "HSE06": {"valence_band_top_eV": -0.72, "conduction_band_bottom_eV": 2.58}}, "r²SCAN": {"moments_and_shares": "within VASP's atomic spheres", "nearest_atoms_of_the_replaced_atom_Å": {"Ti": [1.85, 2.26]}, "by_charge": {"+1": {"nearest_atoms_Å": {"Ti": [2.37, 2.4], "O": [2.9, 2.91, 2.91, 2.91, 2.91, 2.92, 2.92], "Ba": [2.91, 2.91, 2.91]}, "guest_off_its_site_Å": 0.07, "largest_move_of_a_host_atom_Å": 0.46, "the_cell's_moment_μB": 0, "highest_filled_orbital": {"eV": -0.22, "percent_on_the_guest": 0}, "lowest_empty_orbital": {"eV": 2.44, "percent_on_the_guest": 0}}}}, "HSE06": {"moments_and_shares": "Hirshfeld's and Voronoi's, in our DFT code", "nearest_atoms_of_the_replaced_atom_Å": {"Ti": [1.8]}, "by_charge": {"+1": {"nearest_atoms_Å": {"Ti": [2.38, 2.42], "Ba": [2.88, 2.9, 2.94], "O": [2.91, 2.91, 2.91, 2.91, 2.93, 2.93, 2.93]}, "guest_off_its_site_Å": 0.09, "largest_move_of_a_host_atom_Å": 0.5, "the_cell's_moment_μB": 0, "highest_filled_orbital": {"eV": -0.31, "percent_on_the_guest": 0}, "lowest_empty_orbital": {"eV": 3.78, "percent_on_the_guest": 1}}, "0": {"nearest_atoms_Å": {"Ti": [2.39, 2.41], "O": [2.91, 2.91, 2.91, 2.92, 2.92, 2.93], "Ba": [2.91, 2.92, 2.93, 2.93]}, "guest_off_its_site_Å": 0.1, "largest_move_of_a_host_atom_Å": 0.49, "the_cell's_moment_μB": 1, "moment_on_the_guest_μB": 0.0, "highest_filled_orbital": {"eV": 2.15, "percent_on_the_guest": 0}, "lowest_empty_orbital": {"eV": 3.7, "percent_on_the_guest": 0}}}}, "DD-RSH-CAM": {"moments_and_shares": "Hirshfeld's and Voronoi's, in our DFT code", "nearest_atoms_of_the_replaced_atom_Å": {"Ti": [1.78]}, "by_charge": {"+1": {"nearest_atoms_Å": {"Ti": [2.39, 2.42], "Ba": [2.89, 2.9, 2.94], "O": [2.92, 2.92, 2.92, 2.92, 2.94, 2.94, 2.94]}, "guest_off_its_site_Å": 0.11, "largest_move_of_a_host_atom_Å": 0.51, "the_cell's_moment_μB": 0, "highest_filled_orbital": {"eV": -0.29, "percent_on_the_guest": 0}, "lowest_empty_orbital": {"eV": 4.76, "percent_on_the_guest": 1}}, "0": {"nearest_atoms_Å": {"Ti": [2.38, 2.42], "Ba": [2.91, 2.92, 2.94], "O": [2.91, 2.92, 2.92, 2.92, 2.93, 2.93, 2.93]}, "guest_off_its_site_Å": 0.11, "largest_move_of_a_host_atom_Å": 0.49, "the_cell's_moment_μB": 1, "moment_on_the_guest_μB": 0.0, "highest_filled_orbital": {"eV": 1.61, "percent_on_the_guest": 0}, "lowest_empty_orbital": {"eV": 4.67, "percent_on_the_guest": 0}}}}}, "structure": {"host": {"relaxed_in": "r²SCAN", "relaxed_by": "our DFT code", "cell": {"a": 3.972, "c": 4.113}, "sites": [["Ba", "1a", 0, 0, 0], ["Ti", "1b", 0.5, 0.5, 0.4818], ["O", "1b", 0.5, 0.5, 0.0394], ["O", "2c", 0.5, 0, 0.5223]], "starting_structure": "a measured one from the Crystallography Open Database"}, "defect_in_r²SCAN": {"supercell_vectors_Å": [[-3.972, -7.944, -4.113], [3.972, -7.944, 4.113], [-7.944, 3.972, 4.113]], "the_16_nearest_atoms_from_the_guest_by_charge_Å": {"+1": [["Ti", 0.0, 0.01, 2.37], ["Ti", -0.02, 0.01, -2.4], ["O", 0.0, 1.98, -2.12], ["O", 0.02, -1.96, 2.15], ["O", -1.96, 0.02, 2.15], ["Ba", 2.06, 2.06, -0.04], ["Ba", -2.07, -2.05, -0.07], ["O", 1.99, 0.01, -2.13], ["O", -1.96, 0.01, -2.15], ["Ba", 2.08, -2.04, -0.06], ["O", 0.01, -1.97, -2.15], ["O", 1.99, 0.02, 2.14], ["Ba", -2.07, 2.07, -0.07], ["O", 0.02, 1.99, 2.15], ["O", 0.02, -3.91, 0.05], ["O", -3.92, 0.02, 0.07]]}}}, "notes": {"on all the methods": ["By its imaginary polar vibration the perfect crystal would distort at 0 K, and these numbers are for the undistorted form.", "Charges from +1 to −1 were calculated, in a supercell of 60 atoms whose images lie 9.8 Å apart. There, at one mean-value k-point, away from Γ, VASP relaxed 20 defect structures with PBEsol, and then, with r²SCAN, the best at each charge that the defect held. A relaxation stops, often at its first step in the second functional, once it is predicted to gain under 4 meV more in the first or 8 meV in the second (16 after its first step), and that gain is counted. One that runs out of steps may have up to 50 meV left. The size correction (after Kumagai and Oba) uses a static permittivity taken as 21 to over 200 by axis. In our DFT code's perturbation theory with r²SCAN a polar vibration is imaginary, at 130i cm⁻¹, so the crystal has no static permittivity of its own, and that vibration is taken as real and very soft. Of the structures in PBEsol, 4 began from random distortions on the reported site, at a charge of +1. Where PBEsol left other forms near the best there, the lowest few were relaxed in r²SCAN too. That stage found no clearly lower state that is counted. Each of two sites of O had its own search through the charges. The numbers here are for the site O1, on which the defect costs least in r²SCAN, to within 0.05 eV, at a charge of +1.", "At a charge of −1 the extra electrons spread widely from each of the search's usual starting structures that settled in PBEsol, whose conduction band lies too low. So two distorted starting structures were relaxed again at a k-point where that band lies 0.15 eV higher. None gave a settled structure with those electrons localised in the gap. A DX centre isn't ruled out.", "The levels on the other site are only for information, and are from r²SCAN's energies in the first supercell, counted from HSE06's valence-band top. On O2 it costs 0.36 eV more in mid-gap, and has (+1/0) shallow, under 0.01 eV from the conduction-band bottom by a hydrogen-like model.", "Only the nearest neighbours are listed, so longer bonds may be left out.", "An element's sites are numbered in the order in which the structure lists them.", "Every value leaves out spin–orbit coupling, which in r²SCAN hardly changes the host's gap.", "The host was relaxed with its symmetry kept. On a coarser k-mesh that both codes took, VASP's gap with the supercell's PAW files differs from our DFT code's in HSE06 by −0.095 eV (−2.9%), and in DD-RSH-CAM by −0.104 eV (−2.4%). The conduction-band bottom is set by our DFT code's gap, so depths below it from VASP's cells would change by as much against VASP's own.", "DD-RSH-CAM's share of exact exchange comes from the electronic permittivity in r²SCAN, and wasn't made self-consistent. Fitted to the screening in the random-phase approximation on r²SCAN's bands, its inverse range is 1.45 Å⁻¹.", "The search can still miss a lower structure. In 91 settled defects of a random sample, twelve further random starting structures at each charge that they held lowered the least energy at some Fermi level by over 0.1 eV in 11, in r²SCAN's first supercell. The median of those falls was 0.4 eV (17% of the gap), and the largest 1.9 eV. Counting unstable charges too, 27 of 424 states fell by over 0.1 eV. This record's values include no such further random structures.", "To scale any error here, 0.1 eV is 3% of this crystal's gap in HSE06. The tests and other runs of ours that the methods' notes cite mostly used earlier builds of the programs."], "on r²SCAN": ["Aligned by the mean electrostatic potential, HSE06's valence-band top lies 0.73 eV below r²SCAN's, and its conduction-band bottom 0.40 eV above r²SCAN's, whose gap is 2.18 eV with the supercell's settings. Unless it is said below, a deep level stays put while those edges move, so its depth changes by that edge's shift.", "With r²SCAN, VASP also relaxed the states that are stable or nearly so in a larger supercell, of 130 atoms whose images lie 12.6 Å apart, and corrected them likewise. That changed their energies by −0.01 eV at +1. The results include those changes, while the structures are the first cell's. Any other charge takes the change of the nearest one that was repeated. Counting from the valence-band top, the first cell alone gave (+1/0) shallow, under 0.01 eV from the conduction-band bottom by a hydrogen-like model.", "The level (+1/0) is shallow: no deeper state of its electron was found by a search that began in PBEsol, and a hydrogen-like model with a calculated band mass of 0.67 free-electron masses binds it by under 0.01 eV.", "At a charge of +1, it has 2 Ti at 2.38 Å and 4 Ba at 2.92 Å, where O had 2 Ti at 1.82 to 2.29 Å and 4 Ba at 2.81 Å.", "Cl₂ and O₂ are taken as no richer than at 1000 K and 1 bar, and all else is at 0 K. With the Fermi level less than 1.02 eV above the valence-band top its energy is below zero, so it would form until it had pushed the Fermi level back.", "In such a compound of Ti, HSE06's gap may be too wide as well as too narrow, and the levels' depths err with it. The edges' error also passes into the formation energies of charged states, and of those with a shallow or localised carrier.", "The chemical potentials rest on energies at 0 K in r²SCAN, by our DFT code, of the elements, the host and any competing phases, each relaxed within its symmetry and searched for lower magnetic states in small cells. Those phases were picked from lists of known and predicted crystals by earlier calculations and learned potentials' estimates, so one may have been missed. Unmeasured cells that seem to be only the host with a little of the guest weren't counted.", "The formation energy depends only on the difference between the two chemical potentials, and other pairs may give the same."], "on HSE06": ["Our DFT code then relaxed the perfect cell and two of the defect's structures in HSE06, on the same lattice. The perfect cell's atoms moved by up to 0.03 Å, which gained 0.16 eV, and the defect's structures were given the same moves beforehand. The valence-band top and the gap of 3.35 eV are HSE06's by our DFT code for the crystal's own cell, whose atoms were relaxed likewise, but on a k-mesh and with its symmetry kept. That widened the gap by 0.04 eV.", "At each structure's end our DFT code searched for a lower electronic state, with the net spin free. The atoms were held in that search, so it can miss a state that is lower only once they have moved. For the states that count it found none more than 0.03 eV lower.", "With r²SCAN, VASP also relaxed the states that are stable or nearly so in a larger supercell, of 130 atoms whose images lie 12.6 Å apart, and corrected them likewise. That changed their energies by −0.01 eV at +1. HSE06 wasn't run in that cell, and its energies at those charges are given the same changes. Any other charge takes the change of the nearest one that was repeated.", "As the Fermi level rises through the gap, the defect's charge goes from +1 to 0. (+1/0) lies 3.19 eV above the valence-band top and 0.15 eV below the conduction-band bottom. No negative state was found to be stable in the gap.", "Counting from the valence-band top, the study from r²SCAN's energies, in HSE06's gap of 3.31 eV on r²SCAN's structure, has (+1/0) shallow, under 0.01 eV from the conduction-band bottom by a hydrogen-like model.", "At a charge of +1, it has 2 Ti at 2.38 to 2.42 Å and 4 Ba at 2.88 to 2.94 Å, where O had 2 Ti at 1.77 to 2.34 Å and 4 Ba at 2.82 Å. At a charge of 0, with one unpaired electron and 74% of the atoms' spin on one Ti, it has 2 Ti at 2.40 Å, 4 Ba at 2.92 Å and 2 O at 2.91 Å, where O had 2 Ti at 1.77 to 2.34 Å, 4 Ba at 2.82 Å and 2 O at 2.93 Å.", "The defect's own relaxation in HSE06 gained 0.22 eV at +1 and 0.40 eV at 0.", "At a charge of 0 the defect can capture a hole from the valence-band top, which frees 3.19 eV. The atoms then move, by 2.0 amu^½ Å in mass-weighted distance, and give 0.77 eV to phonons, so the emission peaks at 2.43 eV. Of that relaxation, 0.11 eV is the correction for the cell's size, mostly for the ions' polarisation beyond it. The motion and its forces are only those within the cell. By the forces that set off that motion, the phonons' mean energy is 79 meV, and so the Huang–Rhys factor is 9.8. That makes the band 0.58 eV wide at half its height in the cold, and 0.61 eV at 300 K. The two states' parabolas cross 1.9 eV up, which is the classical barrier to capture without light. Any error in HSE06's gap passes into these energies. Stiff modes rule the phonons' mean energy, so the Huang–Rhys factor is a lower bound. This hybrid's light, as it's calculated here, wasn't checked against measurement.", "In such a compound of Ti, HSE06's gap may be too wide as well as too narrow, and the levels' depths err with it."], "on DD-RSH-CAM": ["Our DFT code then relaxed the perfect cell and two of the defect's structures in DD-RSH-CAM, on the same lattice. The perfect cell's atoms moved by up to 0.04 Å, which gained 0.24 eV, and the defect's structures were given the same moves beforehand. The valence-band top and the gap of 4.31 eV are DD-RSH-CAM's by our DFT code for the crystal's own cell, whose atoms were relaxed likewise, but on a k-mesh and with its symmetry kept. That widened the gap by 0.05 eV. DD-RSH-CAM's share of exact exchange falls from 100% at short range to 18% at long range, which is the inverse of the crystal's electronic permittivity, and is half way between at 0.3 Å. Where a band edge is made of d levels whose shell isn't full, DD-RSH-CAM's gap can be far too wide: by 1 to 3 eV in the monoxides from MnO to NiO (Liu et al., 2020, J. Phys.: Condens. Matter 32, 015502). In our tests it is 0.7 eV too wide in TiO₂, whose shell is empty, and in LiCoO₂, whose cobalt has no moment, it is 6.5 eV where HSE06 gives 4.2.", "At each structure's end our DFT code searched for a lower electronic state, with the net spin free. The atoms were held in that search, so it can miss a state that is lower only once they have moved. For the states that count it found none more than 0.03 eV lower.", "With r²SCAN, VASP also relaxed the states that are stable or nearly so in a larger supercell, of 130 atoms whose images lie 12.6 Å apart, and corrected them likewise. That changed their energies by −0.01 eV at +1. DD-RSH-CAM wasn't run in that cell, and its energies at those charges are given the same changes. Any other charge takes the change of the nearest one that was repeated.", "As the Fermi level rises through the gap, the defect's charge goes from +1 to 0. (+1/0) lies 3.49 eV above the valence-band top and 0.82 eV below the conduction-band bottom. No negative state was found to be stable in the gap.", "Counting from the valence-band top, the study from r²SCAN's energies, in HSE06's gap of 3.3 eV, has (+1/0) shallow, under 0.01 eV from the conduction-band bottom by a hydrogen-like model.", "At a charge of +1, it has 2 Ti at 2.39 to 2.42 Å and 4 Ba at 2.89 to 2.95 Å, where O had 2 Ti at 1.76 to 2.36 Å and 4 Ba at 2.82 Å. At a charge of 0, with one unpaired electron and 81% of the atoms' spin on one Ti, it has 2 Ti at 2.38 to 2.42 Å and 4 Ba at 2.91 to 2.94 Å, where O had 2 Ti at 1.76 to 2.36 Å and 4 Ba at 2.82 Å.", "The defect's own relaxation in DD-RSH-CAM gained 0.26 eV at +1 and 0.76 eV at 0.", "At a charge of 0 the defect can capture a hole from the valence-band top, which frees 3.49 eV. The atoms then move, by 2.0 amu^½ Å in mass-weighted distance, and give 0.88 eV to phonons, so the emission peaks at 2.61 eV. Of that relaxation, 0.08 eV is the correction for the cell's size, mostly for the ions' polarisation beyond it. The motion and its forces are only those within the cell. By the forces that set off that motion, the phonons' mean energy is 81 meV, and so the Huang–Rhys factor is 11. That makes the band 0.63 eV wide at half its height in the cold, and 0.66 eV at 300 K. The two states' parabolas cross 1.9 eV up, which is the classical barrier to capture without light. Any error in DD-RSH-CAM's gap passes into these energies. Stiff modes rule the phonons' mean energy, so the Huang–Rhys factor is a lower bound. This hybrid's light, as it's calculated here, wasn't checked against measurement."]}, "run_times": ["HSE06 single point, with a search for lower states, in our DFT code, 2 runs (60 atoms): 89 to 219 s each on 8 vCPUs (AMD EPYC).", "HSE06 relaxation, with a search for lower states, in our DFT code, 3 runs (60 atoms): 163 to 1,362 s each on 8 vCPUs (AMD EPYC, Intel Xeon).", "HSE06 band edges of the host in our DFT code (5 atoms): 8 s on 16 vCPUs (AMD EPYC).", "HSE06 relaxation of the host's own cell in our DFT code (5 atoms): 14 s on 8 vCPUs (AMD EPYC).", "HSE06 band edges of the host in our DFT code (5 atoms): 40 s on 8 vCPUs (Intel Xeon).", "DD-RSH-CAM single point, with a search for lower states, in our DFT code, 2 runs (60 atoms): 133 to 339 s each on 8 vCPUs (AMD EPYC).", "DD-RSH-CAM relaxation, with a search for lower states, in our DFT code, 3 runs (60 atoms): 299 to 2,449 s each on 8 vCPUs (AMD EPYC, Intel Xeon).", "DD-RSH-CAM band edges of the host in our DFT code (5 atoms): 9 s on 16 vCPUs (AMD EPYC).", "DD-RSH-CAM relaxation of the host's own cell in our DFT code (5 atoms): 21 s on 8 vCPUs (AMD EPYC).", "DD-RSH-CAM band edges of the host in our DFT code (5 atoms): 21 s on 8 vCPUs (AMD EPYC).", "HSE06 single point of a reference in our DFT code, 2 runs (2 atoms): 6 to 10 s each on 8 vCPUs (AMD EPYC).", "r²SCAN single point, with a search for lower states, in our DFT code, 2 runs (60 atoms): 29 to 37 s each on 8 vCPUs (AMD EPYC).", "r²SCAN single point of a reference in our DFT code, 2 runs (2 atoms): 4 to 9 s each on 8 vCPUs (AMD EPYC)."]}